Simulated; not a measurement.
{"property": "capture of carriers at a defect's level", "host": "tetragonal SrTiO₃", "formula": "SrTiO3", "space_group": "I4/mcm", "defect": "a vacancy of Ti", "symbol": "v_Ti", "level": "(-2/-3)", "series": ["Capture at the levels of v_Ti in tetragonal SrTiO₃", "Capture at the (-2/-3) level of v_Ti in tetragonal SrTiO₃, alone and with a neighbouring defect", "Capture at the (-2/-3) level of defects on a site of Ti in tetragonal SrTiO₃", "Capture at the (-2/-3) level of a vacancy on a cation's site, in several hosts"], "method": "Every value is calculated by DFT, and not measured, in our plane-wave PAW DFT code. Each is under its method's name: the screened hybrid HSE06; DD-r²SCAN, which is r²SCAN with a share of 1/ε∞ = 0.177 of unscreened exact exchange; the middle-range hybrid HISS; or plain r²SCAN, whose gap is too narrow. The cell has 130 sites, on r²SCAN's lattice, with one mean-value k-point and smooth cutoffs centred on 510 eV (HSE06 and HISS) and 540 eV (DD-r²SCAN and r²SCAN). Each charge's start came from a search of many sites, shapes and spins in r²SCAN and HSE06, on an earlier build. HSE06 relaxed those starts. To find two states that a downhill path joins, one charge's structure is then given the other charge and relaxed. Each method relaxed both states at those spins, and followed each along the line through the minima, with closed shells kept unpolarised. Lower electronic states were searched for at both minima's structures, and not at the other points. The points take a looser SCF tolerance than the default, which moved a test's energy by under 0.2 meV. Where the carrier leaves its orbital on the defect, the difference of the two curves is extended as a straight line. Levels have Kumagai and Oba's correction (Phys. Rev. B 89, 195205), and count from that method's own band edges. The ions beyond the cell are added, as a second vibration that a point charge displaces, to the relaxation energies, Huang–Rhys factors, light, barriers and cross-sections. Cross-sections follow Alkauskas, Yan and Van de Walle (Phys. Rev. B 90, 075202), on each method's anharmonic curves. All take HSE06's electron–phonon coupling with the bands within 26 meV of the edge, uncorrected for the cell's charge, and a point charge's Sommerfeld factor at HSE06's harmonic mean mass. That analysis is by our own code. There is no spin–orbit coupling, dispersion term, vibrational entropy or narrowing of the gap by vibrations.", "lab_check": {"result": "This kind missed most of the marks that were set before it was compared with measurements. Only its levels passed. The figures are HSE06's, mostly for Si, Ge and GaN, and no gate oxide or silicon nitride was checked.", "levels": "Passed in HSE06 and DD-r²SCAN, and missed in the other two. 55 of 57 were found, and missed by 0.13 eV on average (10% of the gap), and by up to 0.67. DD-r²SCAN's missed by 0.13, HISS's by 0.18 and r²SCAN's by 0.28. Differences within a host missed by 0.14 eV, which is 90% of their mean size, though those over 0.2 eV had the right sign in 93% of pairs. The only three in oxides (Ga₂O₃ and ZnO) were all about 0.4 eV too shallow (34 to 71% of their depth). HSE06's gaps of GaN and AlN are 8% too narrow, and the other hybrids' 5 to 16% too wide. Oxides' gaps may be further off.", "relaxation_energies": "Missed. 20 were too large by 0.17 eV on average (53% of the measured mean), as an offset and not a factor, and the other hybrids' were larger still. In GaN about 0.07 eV of that comes from how the measured ones are defined. Changes within a host were good to 28%, and those over 0.1 eV had the right sign in 96% of pairs. Ten phonon energies were 37% too low, largely as they leave out the ions beyond the cell.", "light": "Missed. All 16 energies were too low, by 0.45 eV on average (17%; DD-r²SCAN's missed by 12% and HISS's by 11%) and by up to 1.3 in ZnO, though changes over 0.2 eV within a host all had the right sign. Ten widths in GaN were within 11% on average, but their order was unreliable.", "cross_sections": "Missed badly. 30 of 44 got a value. The 16 that release under three times their relaxation energy were off by a median factor of 10, and by up to 10⁵. The other 14 were off by a median factor of about 6,000, and by up to 10¹⁰ or more, nearly all too low, as were all 7 at attractive centres.", "barriers": "Missed. The cross-sections' own had a value for only 11, which missed by 0.02 eV on average, or as much as their size. Of the 16 classical barriers on the curves, 8 were under 0.1 eV, and the rest were 0.12 to 2.3 eV. So a high barrier or a small cross-section here doesn't show that the real capture is slow."}, "known_error": "A random sample, of 69 levels of 25 defects, was repeated in HSE06 in a cell about twice as large, at one k-point. In gaps over 2 eV the levels moved by 0.3% of the gap on average, the relaxation energies by 1.5% of their mean and the barriers by 5% of theirs. In narrower gaps those were 1.3%, 7% and 27%, the last mostly in a few cases. Cross-sections typically moved under twofold, but at worst by over 10⁵ (in Ge). By the later, fuller set of those repeats, about one in nine distances between the minima, and one in seven Huang–Rhys factors, moved by 10% or more. Searching 26 crossings in all coordinates changed their barriers by about 20% of their mean, and lowered 5 by over 0.1 eV. In a small cell, VASP's HSE06 repeated 172 sums of the two relaxation energies to 0.3% of their mean in the wider gaps, and to 0.5% in the narrower. In one more it ended in another electronic state, and was 55% higher. A barrier that rests on an extended curve is rough. Searching 61 defects again, with three times the random moves, found a lower state at 7 of their 183 stable charges (4%).", "definitions": "Q is the mass-weighted distance along the straight line from the higher charge's minimum (x = 0) to the lower's (x = 1). A charge's relaxation energy is its energy at the other's structure above its own minimum. Its phonon energy is from the cell's curvature along Q about that minimum, and its Huang–Rhys factor counts the phonons in its relaxation. A barrier on the curves is the least classical energy at which the two states meet, with the carrier at its band's edge. Tunnelling or a crossing off the line can make a real activation energy far lower, and a repulsive centre's field adds to it. Marcus's is (released − λ)²/4λ, for the mean relaxation energy λ, where the two are within twofold. A capture is inverted if it releases more than the final charge's relaxation energy. Light's energies are vertical ones, between the level and that band's edge. They're given where they lie in the gap and both charges keep the carrier on the defect, and don't show that it glows. A width is at half height, for a Gaussian. It takes one vibration along the line for all those in the cell, and so is narrower than they would give wherever soft and stiff ones both take part. A cross-section is for direct capture by many phonons alone, into one final structure, and is the coefficient over √(3kT/m), with the density-of-states mass. It leaves out capture through excited or hydrogen-like states, other vibrations, Auger capture and light, so a real one can be far larger. The carrier is taken to be in its band, though many oxides trap holes by themselves. A host's atom between the sites, with an empty site beside it, has sometimes just swung aside by about 1 Å, with its bonds whole. A small v is a vacancy.", "notes_with_values_in_HSE06_unless_they_name_another_method": ["This host has a very soft polar vibration, so its values depend more than most on the cell and the lattice.", "Some of these results are doubtful; see the notes after them."], "band_gap_eV": {"HSE06": 3.35, "DD-r²SCAN": 3.75, "HISS": 4.06, "r²SCAN": 2.3}, "level_above_valence_band_eV": {"HSE06": 1.53, "DD-r²SCAN": 1.49, "HISS": 1.99, "r²SCAN": 0.56}, "distance_between_the_minima_u½Å": {"HSE06": 5.18, "DD-r²SCAN": 5.33, "HISS": 5.54, "r²SCAN": 5.66}, "longest_move_of_an_atom_Å": {"HSE06": 0.92, "DD-r²SCAN": 0.97, "HISS": 1.04, "r²SCAN": 0.94}, "part_of_each_relaxation_energy_from_ions_beyond_the_cell_eV": 0.31, "states": [{"charge": -2, "net_spin_μB": 0, "structure_in_HSE06": "One O lies between the sites, with 1 O at 1.45 Å, 1 Ti at 1.95 Å and 2 Sr at 2.37 to 2.40 Å. A 6-fold site of Ti is empty, 2.92 Å from the O. A 6-fold site of O is empty, 1.27 Å from the O. The two empty sites are 1.96 Å apart.", "relaxation_is_a_rough_one_from_an_extended_curve_in": "HISS", "relaxation_energy_eV": {"HSE06": 2.66, "DD-r²SCAN": 2.56, "HISS": 3.81, "r²SCAN": 1.4}, "phonon_energy_meV": {"HSE06": 59, "DD-r²SCAN": 60, "HISS": 66, "r²SCAN": 51}, "Huang_Rhys_factor": {"HSE06": 43.0, "DD-r²SCAN": 41.0, "HISS": 56.0, "r²SCAN": 25.0}}, {"charge": -3, "net_spin_μB": 1, "structure_in_HSE06": "A 6-fold site of Ti is empty.", "relaxation_is_a_rough_one_from_an_extended_curve_in": "HSE06, DD-r²SCAN, HISS and r²SCAN", "relaxation_energy_eV": {"HSE06": 4.04, "DD-r²SCAN": 4.15, "HISS": 4.57, "r²SCAN": 3.57}, "phonon_energy_meV": {"HSE06": 26, "DD-r²SCAN": 26, "HISS": 27, "r²SCAN": 23}, "Huang_Rhys_factor": {"HSE06": 150.0, "DD-r²SCAN": 150.0, "HISS": 160.0, "r²SCAN": 140.0}}], "electron_capture": {"reaction": "v_Ti(-2) + e⁻ → v_Ti(-3)", "centre": "repulsive", "energy_released_eV": {"HSE06": 1.82, "DD-r²SCAN": 2.26, "HISS": 2.07, "r²SCAN": 1.74}, "barrier_rests_on_an_extended_curve_in": "HSE06, DD-r²SCAN, HISS and r²SCAN", "Marcus's_barrier_eV": {"HSE06": 0.17, "DD-r²SCAN": 0.09, "HISS": 0.27}, "no_cross_section": "No usable electron–phonon coupling was obtained."}, "hole_capture": {"reaction": "v_Ti(-3) + h⁺ → v_Ti(-2)", "centre": "attractive", "energy_released_eV": {"HSE06": 1.53, "DD-r²SCAN": 1.49, "HISS": 1.99, "r²SCAN": 0.56}, "barrier_rests_on_an_extended_curve_in": "DD-r²SCAN and r²SCAN", "Marcus's_barrier_eV": {"HSE06": 0.25, "DD-r²SCAN": 0.26, "HISS": 0.29}, "no_cross_section": "No usable electron–phonon coupling was obtained."}, "agreement_between_methods": {"the_level_lies": {"in the gap's lower half": "HSE06, DD-r²SCAN, HISS and r²SCAN"}, "the_lower_barrier_on_the_curves_is": {"neither, within 0.05 eV or both too high": "HSE06", "the electron's": "DD-r²SCAN and r²SCAN", "the hole's": "HISS"}, "the_electron's_capture_is": {"not inverted": "HSE06, DD-r²SCAN, HISS and r²SCAN"}, "the_hole's_capture_is": {"not inverted": "HSE06, DD-r²SCAN, HISS and r²SCAN"}, "range_of_λ_among_the_hybrids_as_percent_of_its_mean": 23}, "atoms_in_HSE06": {"orbital_that_takes_the_carrier": "By Löwdin's projections at x = 0.5 and one k-point, which can make like atoms differ, it has 45% on O1 (mostly p) and 41% on O2 (mostly p), and 1% on the half of the atoms that is furthest from the defect.", "bonds_and_near_distances_that_change_most_Å_from_-2_to_-3": ["O1–O3 4.046 → 3.151", "O1–O2 1.452 → 2.324", "O1–Sr4 3.825 → 3.048", "Sr3–O1 3.782 → 3.019", "O1–O5 4.960 → 4.296", "O1–O4 3.582 → 3.069", "Sr2–O14 2.778 → 2.991", "Sr1–O13 2.722 → 2.897", "Sr1–O2 2.897 → 2.760"], "columns": "atom | place at x = 0, in Å from the defect's middle | move to x = 1, in Å | moments at x = 0 and 1, in μB | Bader charges likewise", "nearest_atoms": ["O1 | -1.32 -0.28 0.03 | 0.91 -0.15 -0.03 | 0.00 0.67 | -0.70 -0.91", "O2 | -2.72 -0.68 0.07 | -0.01 0.00 -0.02 | 0.00 0.26 | -0.79 -1.25", "Ti1 | -1.33 -2.23 -0.05 | -0.06 0.11 -0.01 | 0.00 -0.02 | 2.32 2.37", "O3 | 2.68 -0.88 0.06 | 0.03 0.01 -0.01 | 0.00 0.01 | -1.24 -1.24", "O4 | 1.36 0.72 -2.12 | 0.07 0.07 -0.01 | 0.00 0.01 | -1.25 -1.25", "O5 | 2.98 2.19 0.01 | 0.02 -0.01 0.03 | 0.00 0.00 | -1.25 -1.25", "O6 | -0.01 2.38 -0.07 | 0.03 0.06 -0.01 | 0.00 0.00 | -1.22 -1.23", "O7 | 1.26 0.71 2.12 | 0.05 0.03 0.01 | 0.00 0.01 | -1.25 -1.24", "Sr1 | -1.35 0.90 2.08 | 0.04 -0.11 -0.17 | 0.00 0.00 | 1.63 1.63", "Sr2 | -1.33 0.88 -2.07 | 0.04 -0.07 0.15 | 0.00 0.00 | 1.63 1.63", "O8 | 0.26 -3.09 -0.02 | -0.09 -0.07 0.00 | 0.00 0.01 | -1.33 -1.36", "O9 | -1.32 -2.01 -1.93 | -0.09 -0.03 -0.03 | 0.00 0.00 | -1.36 -1.36", "O10 | -1.23 -2.02 1.98 | -0.06 0.00 0.03 | 0.00 0.00 | -1.35 -1.35", "O11 | -2.70 2.12 0.04 | 0.05 -0.03 0.02 | 0.00 0.00 | -1.34 -1.36", "Sr3 | 1.43 -1.98 1.99 | -0.06 0.04 -0.07 | 0.00 0.01 | 1.63 1.63", "Sr4 | 1.43 -1.97 -2.03 | -0.04 0.04 0.07 | 0.00 0.01 | 1.63 1.63", "O12 | -5.47 -0.53 0.00 | -0.05 0.02 -0.04 | 0.00 0.02 | -1.37 -1.37", "O13 | -2.82 2.29 3.90 | -0.03 0.01 -0.04 | 0.00 0.00 | -1.36 -1.36", "O14 | -2.81 2.29 -3.95 | -0.04 0.03 -0.02 | 0.00 0.00 | -1.36 -1.35"]}, "curves_in_HSE06": {"columns": "x | Q in u½Å | the cell's energy in eV above its own minimum, of v_Ti(-2) | of v_Ti(-3). Brackets mark a point that the curve leaves out, as one charge's electrons are changing their state there or before it, and a dash one that wasn't obtained.", "points": ["-0.38 | -1.97 | 2.650 | (4.863)", "-0.30 | -1.54 | 1.443 | (3.664)", "-0.21 | -1.09 | 0.636 | (2.866)", "-0.13 | -0.68 | 0.218 | (2.456)", "0.00 | 0.00 | 0.000 | (2.252)", "0.12 | 0.65 | 0.140 | (2.391)", "0.25 | 1.29 | 0.472 | 1.840", "0.38 | 1.94 | 0.892 | 1.146", "0.50 | 2.59 | 1.324 | 0.656", "0.62 | 3.23 | 1.711 | 0.334", "0.75 | 3.88 | (2.012) | 0.137", "0.88 | 4.53 | (2.213) | 0.032", "1.00 | 5.18 | (2.347) | 0.000", "1.26 | 6.50 | (2.576) | 0.131", "1.55 | 8.00 | (3.007) | 0.616", "1.82 | 9.40 | – | 1.414", "2.07 | 10.72 | – | 2.592"]}, "host_crystal": {"primitive_cell_Å": ["-5.5178 0.0000 0.0000", "0.0000 -5.5178 0.0000", "2.7589 2.7589 3.9129"], "supercell_matrix": [[-2, 1, 0], [-1, -1, 1], [2, 1, 3]], "nearest_image_Å": 12.3, "means_over_directions_in_r²SCAN": {"optical_permittivity": 5.65, "static_permittivity": 335.0, "mean_longitudinal_optical_phonon_meV": 91}, "masses_of_one_band_and_valley_in_HSE06": {"electron": {"density_of_states": 1.0, "harmonic_mean": 0.59}, "hole": {"density_of_states": 3.2, "harmonic_mean": 1.2}}}, "notes_on_the_results": {"notes_with_values_in_HSE06_unless_they_name_another_method": ["This v_Ti(-2) lies 0.03 eV above the lowest that was found at that charge. The level between the two charges' lowest states is at 1.56 eV from the valence band's edge.", "v_Ti(-2) is never the lowest charge (a negative U), by at least 0.27 eV: 0 and -4 are equal at 1.19 eV from the valence band's edge.", "At the other charge's structure v_Ti(-2) has a lower electronic state than the one whose values are given: by 0.77 eV in HSE06 (net spin 2 μB), 0.92 eV in DD-r²SCAN (net spin 2 μB) and 0.46 eV in r²SCAN (net spin 2 μB).", "v_Ti(-3) is never the lowest charge (a negative U), by at least 0.64 eV: 0 and -4 are equal at 1.19 eV from the valence band's edge.", "When the lowest v_Ti(-2) was given an electron, a carrier stayed spread over the cell as it relaxed.", "In HSE06 the relaxation energy of v_Ti(-2) is from a calculated point that the curves leave out, where the carrier has partly spread. The extended curve passes above it, at 3.50 eV, since the spreading lowers that point and the extension can overshoot.", "In HSE06, DD-r²SCAN, HISS and r²SCAN an atom moves by over 0.6 Å, so one straight vibration describes the change only roughly.", "In DD-r²SCAN the relaxation energy of v_Ti(-2) is from a calculated point that the curves leave out, where the carrier has partly spread. The extended curve passes above it, at 3.80 eV, since the spreading lowers that point and the extension can overshoot, so the hole's barrier is rough.", "In r²SCAN the relaxation energy of v_Ti(-2) is from a calculated point that the curves leave out, where the carrier has partly spread. The extended curve passes above it, at 2.95 eV, since the spreading lowers that point and the extension can overshoot, so the hole's barrier is rough.", "In the search for starts, HSE06's perfect cell of this host gained energy by distorting, and a defect's two charges may take unequal parts of that gain."]}, "run_times": ["HSE06 relaxation and search for lower electronic states in our DFT code, 4 runs (129 atoms): 25 to 30 s each on one H100.", "HSE06 in our DFT code: both charges' relaxations, the points of both curves, and the searches for lower electronic states (129 atoms): 224 s on one H100.", "HSE06 relaxation of the perfect supercell, and band edges in the primitive cell, in our DFT code (130 atoms): 22 s on one H100.", "DD-r²SCAN in our DFT code: both charges' relaxations, the points of both curves, and the searches for lower electronic states (129 atoms): 288 s on one H100.", "DD-r²SCAN relaxation of the perfect supercell, and band edges in the primitive cell, in our DFT code (130 atoms): 32 s on one H100.", "HISS in our DFT code: both charges' relaxations, the points of both curves, and the searches for lower electronic states (129 atoms): 335 s on one H100.", "HISS relaxation of the perfect supercell, and band edges in the primitive cell, in our DFT code (130 atoms): 38 s on one H100.", "r²SCAN in our DFT code: both charges' relaxations, the points of both curves, and the searches for lower electronic states (129 atoms): 988 s on 32 vCPUs (AMD EPYC 9755).", "r²SCAN relaxation of the perfect supercell, and band edges in the primitive cell, in our DFT code (130 atoms): 18 s on 32 vCPUs (Intel Xeon)."]}